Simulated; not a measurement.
{"material": "I4/mcm Zr₂Ni(110) on Pbcn W₂C(010)", "family": "joints between two conductors", "design": {"substrate": "W2C", "film": "Zr2Ni", "fit": 1}, "method": "One abrupt interface between two stoichiometric slabs in vacuum, at 0 K, with the film strained to the substrate. Indices are on the axes of each space group's standard setting. Each crystal was relaxed beforehand in r²SCAN+rVV10 in VASP. The learned potential PET-MAD ranked its faces and endings, and with D3 chose the arrangement, and but for magnetic metals and some other magnets set the film's thinning and inner displacements and each slab's far face, which DFT holds as they are. r²SCAN+rVV10 in our DFT code (PAW, 480 eV, dipole correction) relaxed up to 6 Å on each side of the interface, and the same atoms of each slab alone, for up to three pairs of endings. The values are those of the pair with the highest work of separation less the cost of its two cuts, which is the potential's less what the bare slabs gain in DFT.", "check_against_measurements": {"summary": "The works were compared with published values for 30 pairs. The 6 pairs of solid elements, whose values rest on estimated surface energies, were 0.27 J/m² off (root mean square), but the 24 of a metal on a carbide, nitride or boride, mostly measured as liquid drops and then raised by 28% (the median by which the solid metals' calculated surface energies exceed their liquids' measured surface tensions), were 1.3 J/m² too high on average, and their differences hardly beat predicting none (1.15 against 1.26 J/m²). The work functions of 41 faces, nearly all of elements, were 0.31 eV off, and 0.11 eV too low on average. Works between other compounds, and the distance, are unchecked. About a fifth of the library was added after this comparison: most of its magnets, ordered alloys and semimetals, every crystal of over 24 atoms, and those with Pr, Nd or a noble gas.", "properties": {"work of separation": {"bar": "missed, with an error in a change of 1.18 J/m², against a bar of 0.45 and 1.44 for predicting no change", "least_change_taken_as_resolved": "1.45 J/m²"}, "contact potential": {"bar": "missed, with an error in a change of 0.41 eV, against a bar of 0.30 and 0.82 for predicting no change", "least_change_taken_as_resolved": "0.45 eV"}}}, "warnings": ["Nothing tests how far the two crystals would react in time, or whether this interface could be grown. Other faces, endings or oxygen contents can give very different values."], "substrate": {"formula": "W2C", "space_group": "Pbcn", "lattice_lengths_A": [4.705, 6.063, 5.194], "face": "(010)", "cells_in_the_ending": 1, "outer_planes_before_relaxing": "W₂C, W₂C at 1.6 Å", "on_the_relaxed_bare_face": "each element's outermost atom lies at a depth of 0.0 Å for C and 0.3 Å for W", "bare_work_function_eV": 4.73}, "film": {"formula": "Zr2Ni", "space_group": "I4/mcm", "lattice_lengths_A": [6.451, 6.451, 5.235], "face": "(110)", "cells_in_the_ending": 1, "outer_planes_before_relaxing": "Zr₂, Zr at 1.5 Å, Ni₂ at 2.3 Å", "on_the_relaxed_bare_face": "each element's outermost atom lies at a depth of 0.0 Å for Zr and 2.0 Å for Ni", "note": "The lattice lengths are the unstrained crystal's, and the bare levels the strained film's.", "bare_work_function_eV": 3.53}, "fit": "2 cells of Zr₂Ni(110) on 2 of W₂C(010), with [001] along [001], in 48.9 Å² and 84 atoms; the film is strained by +3.1% and −0.8% in the plane and −1.8% along its normal", "values": {"work_of_separation_J_per_m2": 5.13, "shortest_distance_across_A": 2.25, "contact_potential_eV": -1.21}, "standard_errors": {"work_of_separation_J_per_m2": 0.07, "contact_potential_eV": 0.15, "shortest_distance_across_A": 0.04}, "definitions": {"work_of_separation_J_per_m2": "The energy to part the interface into two relaxed slabs, with the film still strained.", "shortest_distance_across_A": "The shortest distance between an atom of the substrate and one of the film.", "contact_potential_eV": "The film's work function less the substrate's, on the bare faces that join.", "standard_errors": "Rough allowances for tied endings, a field in a slab, charge in r²SCAN's bands or a semimetal's gap on the k-mesh. They aren't statistical, and leave out the method's own error."}, "search": ["the learned potential PET-MAD, with D3's dispersion, relaxed 32 placings of 4 pairs of endings, and has a work of separation of 5.27 J/m² for this one", "W₂C ends, before relaxing and in one cell of its face, in W₂C, W₂C at 1.6 Å", "Zr₂Ni ends, before relaxing and in one cell of its face, in Zr₂, Zr at 1.5 Å, Ni₂ at 2.3 Å"], "other_endings": ["in the same DFT with W₂C ending in W₂C, W₂C at 1.5 Å, which ranks 0.16 J/m² behind: contact potential −0.90 eV and work of separation 4.98 J/m², with a bare work function of 4.43 eV for W₂C and Zr–C nearest across (its joined cell's furthest atom, of Zr, moved 0.68 Å)", "in the same DFT with W₂C ending in W₂C, W₂C at 1.5 Å and Zr₂Ni ending in Zr, Ni₂ at 0.8 Å, Zr at 1.6 Å, which ranks 0.66 J/m² behind: contact potential −0.79 eV and work of separation 4.47 J/m², with a bare work function of 4.43 eV for W₂C, a bare work function of 3.64 eV for Zr₂Ni and Ni–C nearest across (its joined cell's furthest atom, of Ni, moved 1.05 Å)", "another pair of endings ties with the first, in this ranking or in the potential's alone, so its values could have come first"], "bonding": "shortest distance across 2.25 Å (Zr–C, the film's atom first); contacts within 1.17 times their covalent radii and 0.7 Å of both atoms' shortest: Zr–C 8.2 per nm² at 2.25–2.69 Å, Zr–W 18.4 per nm² at 2.59–3.36 Å", "structure": {"cell_A": [[0.0, 5.194, 0.0], [-9.41, 0.0, 0.0], [0.0, 0.0, 38.4]], "symbols": "C W W W W C C W W W W C C W W W W C C W W W W C C W W W W C C W W W W C C W W W W C C W W W W C Zr Ni Ni Zr Zr Zr Zr Ni Ni Zr Zr Zr Zr Ni Ni Zr Zr Zr Zr Ni Ni Zr Zr Zr Zr Ni Ni Zr Zr Zr Zr Ni Ni Zr Zr Zr", "substrate_atoms": 48, "positions_from_the_learned_potential_A": [[-2.36, 3.9, 7.05], [-3.34, 2.19, 7.34], [-1.36, 0.4, 7.34], [-3.51, 4.77, 8.69], [-1.19, 3.01, 8.69], [-4.71, 1.29, 8.68], [-4.7, 3.89, 10.2], [-1.2, 0.43, 10.21], [-3.5, 2.17, 10.21], [-1.14, 3.02, 11.72], [-3.57, 4.77, 11.72], [-2.35, 1.3, 11.75], [-2.35, 3.89, 13.2], [-3.56, 2.17, 13.23], [-1.13, 0.42, 13.22], [-3.51, 4.76, 14.73], [-1.19, 3.04, 14.74], [-4.73, 1.28, 14.78], [-4.68, 3.9, 16.21], [-1.22, 0.42, 16.23], [-3.5, 2.14, 16.23], [-1.3, 3.05, 17.71], [-3.4, 4.61, 17.72], [-2.36, 1.24, 17.8], [-7.06, 3.9, 7.05], [-8.04, 2.19, 7.34], [-6.07, 0.4, 7.34], [-8.22, 4.77, 8.69], [-5.9, 3.01, 8.69], [-0.0, 1.29, 8.68], [-0.0, 3.89, 10.2], [-5.91, 0.43, 10.21], [-8.21, 2.17, 10.21], [-5.84, 3.02, 11.72], [-8.27, 4.77, 11.72], [-7.06, 1.3, 11.75], [-7.06, 3.9, 13.21], [-8.26, 2.18, 13.24], [-5.86, 0.43, 13.25], [-8.21, 4.78, 14.75], [-5.91, 3.02, 14.73], [-9.4, 1.31, 14.77], [-9.41, 3.92, 16.27], [-5.86, 0.46, 16.38], [-8.25, 2.19, 16.3], [-5.96, 3.0, 17.56], [-8.19, 4.96, 17.69], [-7.06, 1.38, 18.09], [-2.37, 1.08, 31.35], [-0.03, 4.97, 30.71], [-0.03, 2.38, 30.71], [-2.39, 3.67, 29.9], [-0.86, 1.07, 28.5], [-3.9, 1.07, 28.5], [-2.38, 3.67, 26.97], [-0.03, 2.37, 26.22], [-0.02, 4.97, 26.22], [-2.38, 1.07, 25.46], [-0.84, 3.65, 23.96], [-3.88, 3.69, 23.97], [-2.34, 1.09, 22.41], [-9.4, 4.8, 21.71], [-0.01, 2.19, 21.73], [-2.32, 3.67, 20.74], [-0.96, 0.6, 19.42], [-3.93, 1.69, 19.32], [-7.08, 3.67, 31.35], [-4.74, 2.37, 30.71], [-4.73, 4.98, 30.71], [-7.09, 1.07, 29.9], [-5.56, 3.67, 28.5], [-8.6, 3.67, 28.5], [-7.08, 1.07, 26.97], [-4.73, 4.97, 26.22], [-4.73, 2.37, 26.22], [-7.08, 3.67, 25.46], [-5.58, 1.09, 24.01], [-8.61, 1.05, 23.97], [-7.1, 3.64, 22.51], [-4.72, 2.51, 21.76], [-4.68, 0.02, 21.83], [-7.12, 1.02, 20.72], [-5.49, 4.23, 19.8], [-8.44, 3.02, 19.47]], "relaxed_positions_A": [[-2.36, 3.9, 7.05], [-3.34, 2.19, 7.34], [-1.36, 0.4, 7.34], [-3.51, 4.77, 8.69], [-1.19, 3.01, 8.69], [-4.71, 1.29, 8.68], [-4.7, 3.89, 10.2], [-1.2, 0.43, 10.21], [-3.5, 2.17, 10.21], [-1.14, 3.02, 11.72], [-3.57, 4.77, 11.72], [-2.35, 1.3, 11.75], [-2.35, 3.89, 13.2], [-3.56, 2.17, 13.23], [-1.14, 0.42, 13.23], [-3.52, 4.75, 14.74], [-1.19, 3.03, 14.75], [-4.74, 1.28, 14.77], [-4.68, 3.88, 16.24], [-1.21, 0.41, 16.23], [-3.5, 2.14, 16.23], [-1.3, 3.05, 17.74], [-3.4, 4.64, 17.73], [-2.36, 1.26, 17.8], [-7.06, 3.9, 7.05], [-8.04, 2.19, 7.34], [-6.07, 0.4, 7.34], [-8.22, 4.77, 8.69], [-5.9, 3.01, 8.69], [-0.0, 1.29, 8.68], [-0.0, 3.89, 10.2], [-5.91, 0.43, 10.21], [-8.21, 2.17, 10.21], [-5.84, 3.02, 11.72], [-8.27, 4.77, 11.72], [-7.06, 1.3, 11.75], [-7.06, 3.9, 13.21], [-8.25, 2.17, 13.24], [-5.87, 0.42, 13.24], [-8.19, 4.79, 14.77], [-5.93, 2.99, 14.75], [-9.4, 1.3, 14.77], [-9.41, 3.91, 16.28], [-5.85, 0.43, 16.37], [-8.25, 2.19, 16.32], [-5.98, 2.99, 17.61], [-8.17, 4.93, 17.72], [-7.06, 1.36, 18.11], [-2.33, 1.12, 31.35], [0.02, 5.01, 30.71], [0.02, 2.42, 30.71], [-2.34, 3.71, 29.91], [-0.81, 1.12, 28.51], [-3.85, 1.12, 28.51], [-2.33, 3.71, 26.98], [0.02, 2.41, 26.22], [0.02, 5.01, 26.22], [-2.33, 1.12, 25.47], [-0.78, 3.7, 23.95], [-3.83, 3.75, 23.98], [-2.32, 1.14, 22.43], [-9.39, 4.86, 21.73], [0.0, 2.23, 21.76], [-2.31, 3.73, 20.77], [-0.94, 0.62, 19.43], [-3.88, 1.76, 19.37], [-7.03, 3.72, 31.35], [-4.69, 2.42, 30.71], [-4.68, 5.02, 30.71], [-7.04, 1.11, 29.91], [-5.52, 3.71, 28.51], [-8.56, 3.71, 28.51], [-7.03, 1.12, 26.98], [-4.68, 5.01, 26.22], [-4.68, 2.41, 26.22], [-7.03, 3.71, 25.47], [-5.53, 1.15, 24.01], [-8.56, 1.09, 23.98], [-7.05, 3.71, 22.52], [-4.66, 2.58, 21.79], [-4.63, 0.05, 21.85], [-7.03, 1.12, 20.78], [-5.48, 4.33, 19.78], [-8.49, 3.07, 19.56]], "largest_force_eV_per_A": 0.047}, "run_times": ["structure search with the learned potential PET-MAD and D3 (84 atoms): 276 s on 16 vCPUs (AMD EPYC).", "r²SCAN+rVV10 relaxation of a slab in our DFT code, 7 runs (36 to 84 atoms): 34 to 387 s each on 16 vCPUs (AMD EPYC, Intel Xeon).", "r²SCAN+rVV10 single point of a slab in our DFT code, 7 runs (36 to 84 atoms): 21 to 168 s each on 16 vCPUs (AMD EPYC)."]}